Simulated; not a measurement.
{"material": "amorphous SiO₂/largely crystalline HfO₂ with an oxide layer of 75% La and 25% Ba", "family": "dipole layers between amorphous silica and largely crystalline hafnia", "design": {"dopant": "La", "codopant": "Ba", "share": 25}, "added_cations_1e14_per_cm2": {"Ba": 1.81, "La": 5.44}, "method": "Learned potentials made this structure. NEP89 quenched the two films, and PET-MAD relaxed them, and then, with every mass set to 25 u, melted the middle of the stack at 5000 K, held it at 3200 K for 4.5 ps, cooled it to 1400 K in 9 ps and then to 100 K, and relaxed it. r²SCAN at 500 eV (PAW, Γ point, dipole correction) then relaxed it for up to 12 steps, towards 0.12 eV/Å. Atoms tagged 0 stayed where the potentials put them, and those tagged 2 moved as one body. The undoped stacks' and crystalline oxides' values were calculated beforehand in the DFT code, with the same PAW files. A threshold shift is the vacuum step of a blank, which is the same stack with a layer of HfO₂, less this stack's.", "check_against_measurements": "This method missed its check: for six elements, differences between mean shifts were 0.32 V off, where 0.25 was allowed and predicting no change gives 0.44. That supports a large change's direction, and not its size. The other quantities are unchecked. No measured shift was compared for Ba.", "limits": "There is no silicon channel, gate metal or fixed charge, and the layer was put at the interface by hand. The potentials have no explicit long-range electrostatics. PET-MAD's energies favour large dipoles more than r²SCAN's do, so it probably exaggerates differences between layers. The slab's free faces can set its gap. The melt's height is fixed by an assumed volume for each oxide, which the added thickness mostly repeats.", "note": "This is one small glass. Its step scatters from glass to glass by 0.6 to 1.2 V, depending on the layer, so only the mean of many is a prediction. A state's shares are as the DFT code divides it among the atoms, and another division would give other shares.", "zero_of_the_shifts": "The blank only adds HfO₂ to HfO₂, which should shift nothing, yet its vacuum step lies 0.26 ± 0.05 V from that of the stack with no layer, for an unknown cause. So the zero of these shifts is unsure by about that much, and those from the blank were mostly more negative than the measured ones.", "threshold_shift_of_all_cells_V": {"mean": -0.888, "standard_error": 0.074, "cells": 128, "mean_from_the_stack_with_no_layer": -0.624}, "r2SCAN": {"vacuum_step_hafnia_less_silica_eV": -0.545, "slab_gap_eV": 4.15, "highest_filled_state_shares": {"O": 0.94, "Si": 0.01, "Hf": 0.03, "La": 0.02, "Ba": 0.0}, "lowest_empty_state_shares": {"O": 0.59, "Si": 0.18, "Hf": 0.03, "La": 0.16, "Ba": 0.03}, "threshold_shift_V": -1.246, "largest_force_left_eV_per_angstrom": 0.165, "dopants": {"Ba": {"effective_coordination_number": 6.77, "oxygen_bond_angstrom": 2.747, "share_of_its_oxygens_on_Si": 0.81, "share_of_its_oxygens_on_Hf": 0.31}, "La": {"effective_coordination_number": 5.31, "oxygen_bond_angstrom": 2.431, "share_of_its_oxygens_on_Si": 0.5, "share_of_its_oxygens_on_Hf": 0.5}}, "Si_O_Si_bridges": 42, "oxygens_on_one_Si": 12, "O_O_bonds": 0}, "structure_from_the_learned_potentials": {"cell_angstrom": [10.5, 10.5, 30.0], "elements": "O O Si O Si O Si O O O O Si O Si O O Si O O O O O O Si O O O O Si O O O Si Si Si O O Si O O Si O Si O O Si Si O O Si O Si Si O Si Si O O O O O O O O O O O Si O O Si Si Hf O O Hf O Hf Hf O O O O O O Hf O Hf O O O O O Hf Hf O Hf Hf O O Hf Hf O O Hf Hf Hf O O Hf O Hf O O O O O O Hf Hf O O O Hf O Hf O O O O O O O O O O O O Hf O O O Hf Hf La O La La O Ba O O O La O O O Ba La O La O O", "tags": "1110001100010010101011111100111101111010010011000101000010111001101101012222221122122222112122221221112112112121112222121212112111211111211211211111111111111111111", "positions_angstrom": [[6.978, 2.758, 10.896], [3.106, 5.621, 10.472], [0.224, 7.298, 11.461], [10.055, 2.446, 9.276], [4.059, 4.326, 6.326], [10.076, 6.903, 8.117], [2.871, 6.381, 11.897], [3.65, 5.733, 13.147], [9.13, 8.247, 6.239], [6.52, 6.773, 8.08], [8.006, 0.011, 6.171], [4.461, 8.908, 11.032], [5.602, 4.932, 6.26], [1.937, 6.441, 6.018], [1.041, 7.409, 10.064], [5.473, 0.71, 6.908], [7.744, 0.817, 14.717], [7.048, 4.171, 8.312], [9.281, 4.372, 15.51], [9.766, 10.467, 8.024], [9.333, 0.381, 10.534], [5.551, 7.957, 10.269], [3.893, 9.846, 9.835], [2.873, 0.583, 9.673], [4.904, 3.972, 9.908], [9.321, 6.556, 11.836], [3.003, 5.303, 5.48], [2.064, 6.485, 7.643], [0.289, 10.307, 11.086], [8.766, 3.959, 12.362], [1.977, 3.585, 9.45], [6.161, 0.792, 15.033], [3.913, 1.186, 6.752], [8.893, 5.111, 11.24], [6.532, 3.98, 9.872], [5.081, 9.653, 12.308], [1.312, 6.529, 12.387], [9.46, 9.825, 6.534], [7.339, 5.241, 10.648], [7.665, 1.368, 8.365], [1.809, 9.397, 6.275], [8.082, 7.984, 10.033], [6.841, 5.403, 7.257], [6.835, 9.361, 8.284], [10.413, 8.863, 11.76], [0.555, 3.382, 10.197], [6.793, 7.977, 9.139], [0.389, 10.054, 5.75], [3.007, 0.001, 6.042], [8.882, 5.92, 15.723], [3.948, 2.685, 6.033], [3.386, 4.42, 9.408], [1.074, 7.456, 8.478], [0.328, 6.162, 5.713], [9.141, 1.09, 9.04], [9.542, 6.713, 6.591], [2.766, 1.677, 13.687], [3.537, 4.511, 7.806], [3.045, 1.517, 10.997], [7.826, 1.596, 13.191], [10.145, 4.735, 10.277], [3.166, 1.264, 8.198], [1.465, 8.93, 7.838], [1.001, 2.93, 11.703], [3.334, 7.915, 11.64], [2.218, 7.992, 5.513], [0.897, 0.519, 12.386], [7.419, 3.018, 12.512], [8.254, 5.712, 6.477], [1.341, 0.002, 9.878], [6.946, 0.243, 7.414], [2.018, 1.743, 12.296], [9.862, 8.911, 24.083], [2.858, 2.414, 22.514], [8.107, 4.818, 24.51], [8.111, 1.003, 22.995], [9.857, 2.416, 22.511], [4.609, 1.003, 22.998], [4.571, 10.33, 18.711], [4.613, 9.05, 20.347], [2.859, 7.661, 22.498], [1.11, 10.055, 24.515], [8.447, 9.863, 14.526], [8.113, 10.06, 24.516], [9.861, 5.134, 22.695], [6.361, 8.912, 24.087], [6.359, 10.388, 22.706], [1.112, 6.249, 22.978], [4.638, 6.537, 20.813], [1.512, 4.698, 17.127], [4.607, 10.059, 24.52], [1.085, 9.055, 20.569], [9.865, 7.662, 22.495], [2.861, 3.667, 24.096], [6.36, 3.67, 24.091], [8.108, 2.374, 24.467], [1.119, 10.49, 18.95], [9.859, 3.668, 24.093], [9.862, 10.388, 22.699], [2.835, 6.383, 18.895], [4.734, 5.467, 18.972], [8.129, 5.342, 19.144], [4.612, 2.372, 24.471], [8.085, 1.297, 20.845], [6.383, 8.02, 20.435], [1.11, 1.002, 22.993], [9.844, 2.714, 20.352], [1.114, 6.524, 20.837], [1.11, 7.613, 24.454], [9.893, 7.964, 20.393], [1.111, 4.812, 24.511], [2.889, 2.405, 20.42], [9.738, 4.053, 18.667], [2.712, 9.204, 18.716], [6.36, 5.135, 22.69], [8.113, 7.619, 24.449], [6.356, 2.414, 22.511], [2.862, 5.132, 22.697], [2.802, 7.883, 20.338], [8.111, 6.252, 22.976], [4.649, 1.328, 20.879], [4.612, 4.816, 24.512], [6.418, 4.13, 18.743], [2.86, 8.91, 24.086], [4.997, 7.615, 14.736], [8.129, 0.041, 19.251], [1.106, 2.369, 24.468], [4.717, 5.804, 16.951], [1.076, 1.248, 20.77], [8.104, 6.555, 20.826], [6.362, 7.665, 22.497], [9.89, 6.588, 18.914], [0.903, 0.41, 16.957], [2.952, 1.253, 18.786], [4.693, 9.663, 16.881], [6.368, 6.699, 18.921], [4.614, 7.618, 24.449], [10.079, 7.013, 15.758], [6.291, 2.657, 20.291], [2.86, 10.386, 22.702], [8.143, 9.119, 20.714], [8.094, 3.788, 20.578], [4.611, 6.251, 22.976], [1.0, 5.335, 18.936], [2.845, 6.477, 15.561], [8.57, 1.663, 15.831], [0.024, 2.788, 16.684], [5.967, 6.196, 13.177], [9.785, 9.362, 18.726], [7.656, 9.461, 12.009], [7.634, 6.453, 14.734], [7.98, 5.882, 17.124], [4.337, 3.763, 20.032], [6.304, 7.73, 16.626], [9.742, 1.433, 18.821], [6.605, 9.268, 18.693], [6.359, 3.885, 13.369], [6.622, 3.446, 16.167], [0.077, 9.264, 15.619], [1.275, 3.726, 20.155], [4.072, 10.13, 14.611], [6.363, 1.303, 18.805], [2.218, 8.565, 15.131]]}, "structure_after_r2SCAN": {"cell_angstrom": [10.5, 10.5, 30.0], "elements": "O O Si O Si O Si O O O O Si O Si O O Si O O O O O O Si O O O O Si O O O Si Si Si O O Si O O Si O Si O O Si Si O O Si O Si Si O Si Si O O O O O O O O O O O Si O O Si Si Hf O O Hf O Hf Hf O O O O O O Hf O Hf O O O O O Hf Hf O Hf Hf O O Hf Hf O O Hf Hf Hf O O Hf O Hf O O O O O O Hf Hf O O O Hf O Hf O O O O O O O O O O O O Hf O O O Hf Hf La O La La O Ba O O O La O O O Ba La O La O O", "tags": "1110001100010010101011111100111101111010010011000101000010111001101101012222221122122222112122221221112112112121112222121212112111211111211211211111111111111111111", "positions_angstrom": [[7.03, 2.732, 10.802], [3.085, 5.714, 10.346], [0.261, 7.383, 11.478], [10.055, 2.446, 9.276], [4.059, 4.326, 6.326], [10.076, 6.903, 8.117], [2.897, 6.456, 11.782], [3.716, 5.761, 12.966], [9.13, 8.247, 6.239], [6.52, 6.773, 8.08], [8.006, 0.011, 6.171], [4.438, 8.993, 10.882], [5.602, 4.932, 6.26], [1.937, 6.441, 6.018], [1.04, 7.513, 10.061], [5.473, 0.71, 6.908], [7.67, 1.072, 14.717], [7.048, 4.171, 8.312], [9.349, 4.762, 14.842], [9.766, 10.467, 8.024], [9.278, 0.392, 10.54], [5.52, 7.956, 10.221], [3.75, 9.772, 9.65], [2.801, 0.568, 9.626], [4.908, 4.013, 9.926], [9.404, 6.563, 11.733], [3.003, 5.303, 5.48], [2.064, 6.485, 7.643], [0.248, 10.38, 11.11], [8.908, 3.936, 12.109], [1.992, 3.6, 9.394], [6.107, 1.351, 14.862], [3.913, 1.186, 6.752], [8.952, 5.168, 11.078], [6.539, 3.976, 9.854], [5.071, 10.001, 11.93], [1.378, 6.604, 12.354], [9.46, 9.825, 6.534], [7.362, 5.264, 10.568], [7.665, 1.368, 8.365], [1.809, 9.397, 6.275], [8.052, 7.987, 10.07], [6.841, 5.403, 7.257], [6.835, 9.361, 8.284], [10.436, 8.942, 11.822], [0.54, 3.466, 10.085], [6.793, 7.977, 9.139], [0.389, 10.054, 5.75], [3.007, 0.001, 6.042], [9.025, 6.346, 14.974], [3.948, 2.685, 6.033], [3.393, 4.439, 9.394], [1.074, 7.456, 8.478], [0.328, 6.162, 5.713], [9.141, 1.09, 9.04], [9.542, 6.713, 6.591], [2.728, 2.076, 13.539], [3.537, 4.511, 7.806], [2.991, 1.525, 10.929], [8.009, 1.724, 13.173], [10.156, 4.827, 10.041], [3.166, 1.264, 8.198], [1.465, 8.93, 7.838], [0.965, 3.092, 11.61], [3.382, 7.998, 11.601], [2.218, 7.992, 5.513], [0.858, 0.682, 12.368], [7.543, 3.075, 12.376], [8.254, 5.712, 6.477], [1.265, 0.035, 9.873], [6.946, 0.243, 7.414], [1.966, 1.926, 12.181], [10.14, 9.737, 23.277], [3.136, 3.24, 21.708], [8.385, 5.644, 23.704], [8.388, 1.83, 22.189], [10.134, 3.242, 21.706], [4.887, 1.83, 22.192], [4.862, 11.015, 17.913], [4.915, 9.838, 19.558], [3.136, 8.488, 21.692], [1.388, 10.882, 23.709], [8.135, 10.005, 14.609], [8.391, 10.886, 23.71], [10.138, 5.96, 21.889], [6.638, 9.738, 23.281], [6.636, 11.214, 21.9], [1.389, 7.075, 22.172], [4.848, 7.348, 20.026], [1.756, 5.295, 16.422], [4.884, 10.885, 23.715], [1.319, 9.846, 19.79], [10.143, 8.488, 21.689], [3.138, 4.493, 23.29], [6.637, 4.496, 23.285], [8.385, 3.2, 23.661], [1.418, 11.282, 18.206], [10.136, 4.494, 23.288], [10.139, 11.214, 21.894], [3.083, 7.152, 18.023], [4.998, 6.214, 18.263], [8.409, 6.096, 18.419], [4.889, 3.198, 23.665], [8.344, 2.099, 19.945], [6.716, 8.865, 19.614], [1.388, 1.829, 22.188], [10.132, 3.505, 19.596], [1.402, 7.307, 20.022], [1.388, 8.439, 23.648], [10.141, 8.78, 19.562], [1.388, 5.638, 23.706], [3.176, 3.161, 19.628], [10.012, 4.814, 17.937], [2.97, 9.976, 18.001], [6.638, 5.961, 21.884], [8.39, 8.446, 23.643], [6.633, 3.24, 21.705], [3.139, 5.958, 21.892], [3.066, 8.643, 19.543], [8.388, 7.078, 22.17], [4.927, 2.116, 20.107], [4.889, 5.642, 23.706], [6.696, 4.916, 18.14], [3.137, 9.736, 23.28], [5.186, 8.045, 14.044], [8.408, 0.914, 18.222], [1.383, 3.195, 23.662], [4.996, 6.207, 16.249], [1.389, 2.03, 20.008], [8.392, 7.401, 20.034], [6.64, 8.491, 21.691], [10.171, 7.367, 18.1], [1.206, 1.119, 16.196], [3.256, 2.011, 17.983], [4.825, 9.96, 16.258], [6.633, 7.474, 18.163], [4.891, 8.445, 23.643], [10.227, 7.418, 14.928], [6.585, 3.406, 19.556], [3.138, 11.213, 21.896], [8.453, 9.976, 19.781], [8.413, 4.603, 19.882], [4.888, 7.077, 22.171], [1.253, 6.07, 18.204], [3.02, 6.914, 15.136], [8.577, 1.739, 15.906], [0.302, 3.378, 15.959], [5.994, 6.336, 12.697], [10.093, 10.103, 17.811], [7.598, 9.476, 12.083], [7.782, 6.863, 13.984], [8.197, 6.454, 16.397], [4.569, 4.541, 19.281], [6.592, 8.323, 15.851], [10.158, 2.202, 18.08], [6.876, 10.081, 17.842], [6.477, 4.02, 13.106], [6.599, 3.912, 15.765], [0.19, 9.701, 15.299], [1.554, 4.503, 19.429], [4.043, 10.524, 14.173], [6.549, 2.118, 17.996], [2.287, 9.042, 14.729]]}, "run_times": ["melt and quench of 2 cells with the learned potential PET-MAD, 64 runs (163 atoms): 2,052 to 6,384 s each on 4 vCPUs (AMD EPYC, Intel Xeon).", "r²SCAN relaxation, 128 runs (163 atoms): 150 to 1,364 s each on 16 vCPUs (AMD EPYC, Intel Xeon).", "HSE06 single point, 4 runs (163 atoms): 572 to 714 s each on 16 vCPUs (AMD EPYC)."]}